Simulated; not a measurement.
{"formula": "ZrCr2", "space_group": "Fd-3m", "property": "the elastic constants, and the bulk, shear and Young's moduli", "method": {"name": "small strains, starting from the crystal as relaxed in revTPSS", "program": "VASP 6.6.1", "run_in": "revTPSS", "as_run": ["VASP strained the relaxed crystal, in revTPSS."], "in_general": "The cell is strained slightly along each independent direction, its atoms are relaxed, and the elastic constants are read from the stresses, in the ground state's own method and magnetic order. The moduli are Hill's means for a dense polycrystal at 0 K. They say how a perfect crystal gives at first, and nothing of when it yields or breaks. Our DFT code, VASP or ABINIT gives the forces and stresses, and our own scripts fit the constants to them. Outside our DFT code they also relax the atoms, and they correct VASP's stress for its cutoff."}, "notes": ["VASP strained the relaxed crystal, in revTPSS."], "structure": {"origin_choice": 2, "cell": {"a": 7.075}, "sites": [["Zr", "8a", 0.125, 0.125, 0.125], ["Cr", "16d", 0.5, 0.5, 0.5]], "relaxed_in": "revTPSS", "starting_structure": "a measured one from the Crystallography Open Database"}, "values": {"bulk_modulus_in_GPa": 196, "shear_modulus_in_GPa": 59, "Young's_modulus_in_GPa": 160}, "notes_on_the_results": {"notes": ["Elastic constants in GPa (atoms relaxed under strains of about 2%): C₁₁ = 267, C₁₂ = 160, C₄₄ = 62.6.", "A polycrystal, by Hill's mean: bulk modulus 196 GPa, shear modulus 58.7 GPa, Young's modulus 160 GPa, Poisson's ratio 0.36."]}, "run_times": {"this_calculation": ["The learned potential PET-OMat, finite-difference Hessian to precondition DFT's relaxation, 2 runs (6 atoms): 12 to 14 s each on 4 vCPUs (AMD EPYC).", "VASP, revTPSS relaxation in a fixed cell for the elastic constants (6 atoms, 14×14×14 k-mesh, 3 steps): 10 min on 32 vCPUs (Intel Xeon).", "VASP, revTPSS relaxation in a fixed cell for the elastic constants (6 atoms, 14×14×14 k-mesh, 3 steps): 19 min on 16 vCPUs (AMD EPYC).", "Together these used 11 vCPU-hours."]}}